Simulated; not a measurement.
{"series": "Ga on C's site in 3C-SiC, at each charge, as a scatterer of heat", "what_changes": "the charge", "about": "These values are gathered from the members' own records, and the series may have further members that aren't given here. A pair of members is compared in the methods that have both. The methods disagree on it if two put it in opposite orders, each by more than any stated margin, and it's otherwise too close to tell if one is within that margin. Signs are counted likewise. A percentage is null where the mean size is within the margin. Agreement between methods doesn't show that they're right.", "quantities": [{"quantity": "the thermal resistivity that 1e20 defects per cm³ add at 300 K, in m K/kW", "methods_and_checks": ["Each value is from VASP's force constants in that method, our T-matrix for one defect, and phono3py's Boltzmann equation, with our own sum over the three lowest branches. HSE06 and PBEsol take part of their force constants from r²SCAN, so the three aren't independent. Scattering by free carriers is left out, and for dopants that give them the measured added resistivity is typically four times r²SCAN's. For other impurities r²SCAN's is typically off by a factor of 1.6, either way. Both missed our pass mark of 1.5. Defects nearly always lower the conductivity, so the tally of signs says little here."], "members": [{"member": "a charge of +2", "r²SCAN": 3.28, "HSE06": 3.32, "PBEsol": 3.63}, {"member": "a charge of +1", "note": "It's rough in r²SCAN and PBEsol, for a reason that its own record gives.", "r²SCAN": 4.89, "PBEsol": 5.09}, {"member": "a charge of −1", "r²SCAN": 3.2, "HSE06": 3.27, "PBEsol": 3.68}], "agreement": {"all methods": {"on_each_member's_sign": {"agree": 3, "disagree": 0}, "on_each_pair's_order": {"agree": 2, "disagree": 1}}, "PBEsol against r²SCAN": {"on_each_member's_sign": {"agree": 3, "disagree": 0}, "on_each_pair's_order": {"agree": 2, "disagree": 1}, "mean_difference": 0.343, "mean_absolute_difference_as_percent_of_the_mean_size": 9.1, "mean_absolute_difference_in_changes_between_members_as_percent_of_their_mean_size": 16.6}, "HSE06 against r²SCAN": {"on_each_member's_sign": {"agree": 2, "disagree": 0}, "on_each_pair's_order": {"agree": 1, "disagree": 0}, "mean_difference": 0.055, "mean_absolute_difference_as_percent_of_the_mean_size": 1.7, "mean_absolute_difference_in_changes_between_members_as_percent_of_their_mean_size": 37.5}}}, {"quantity": "the fall in the conductivity, as a mean over directions, at 300 K with 1e20 defects per cm³, in per cent", "methods_and_checks": ["Each value is from VASP's force constants in that method, our T-matrix for one defect, and phono3py's Boltzmann equation, with our own sum over the three lowest branches. HSE06 and PBEsol take part of their force constants from r²SCAN, so the three aren't independent. Scattering by free carriers is left out, and for dopants that give them the measured added resistivity is typically four times r²SCAN's. For other impurities r²SCAN's is typically off by a factor of 1.6, either way. Both missed our pass mark of 1.5. Defects nearly always lower the conductivity, so the tally of signs says little here."], "members": [{"member": "a charge of +2", "r²SCAN": 61.0, "HSE06": 63.2, "PBEsol": 62.7}, {"member": "a charge of +1", "note": "It's rough in r²SCAN and PBEsol, for a reason that its own record gives.", "r²SCAN": 70.0, "PBEsol": 70.2}, {"member": "a charge of −1", "r²SCAN": 60.4, "HSE06": 62.8, "PBEsol": 63.0}], "agreement": {"margin": 1.0, "all methods": {"on_each_member's_sign": {"agree": 3, "disagree": 0}, "on_each_pair's_order": {"agree": 2, "disagree": 0, "too_close_to_tell": 1}}, "PBEsol against r²SCAN": {"on_each_member's_sign": {"agree": 3, "disagree": 0}, "on_each_pair's_order": {"agree": 2, "disagree": 0, "too_close_to_tell": 1}, "mean_difference": 1.5, "mean_absolute_difference_as_percent_of_the_mean_size": 2.4, "mean_absolute_difference_in_changes_between_members_as_percent_of_their_mean_size": 25.0}, "HSE06 against r²SCAN": {"on_each_member's_sign": {"agree": 2, "disagree": 0}, "on_each_pair's_order": {"agree": 0, "disagree": 0, "too_close_to_tell": 1}, "mean_difference": 2.3, "mean_absolute_difference_as_percent_of_the_mean_size": 3.8, "mean_absolute_difference_in_changes_between_members_as_percent_of_their_mean_size": null}}}, {"quantity": "the guest's mean stiffness against being moved alone, as a change in per cent from that of the atom that it replaces", "methods_and_checks": ["Each value is from VASP's force constants in that method, our T-matrix for one defect, and phono3py's Boltzmann equation, with our own sum over the three lowest branches. HSE06 and PBEsol take part of their force constants from r²SCAN, so the three aren't independent. Scattering by free carriers is left out, and for dopants that give them the measured added resistivity is typically four times r²SCAN's. For other impurities r²SCAN's is typically off by a factor of 1.6, either way. Both missed our pass mark of 1.5."], "members": [{"member": "a charge of +2", "r²SCAN": -37.0, "HSE06": -40.0, "PBEsol": -39.0}, {"member": "a charge of +1", "note": "It's rough in r²SCAN and PBEsol, for a reason that its own record gives.", "r²SCAN": -30.0, "PBEsol": -32.0}, {"member": "a charge of −1", "r²SCAN": -1.0, "HSE06": -5.0, "PBEsol": -6.0}], "agreement": {"margin": 2.0, "all methods": {"on_each_member's_sign": {"agree": 2, "disagree": 0, "too_close_to_tell": 1}, "on_each_pair's_order": {"agree": 3, "disagree": 0}}, "PBEsol against r²SCAN": {"on_each_member's_sign": {"agree": 2, "disagree": 0, "too_close_to_tell": 1}, "on_each_pair's_order": {"agree": 3, "disagree": 0}, "mean_difference": -3.0, "mean_absolute_difference_as_percent_of_the_mean_size": 13.2, "mean_absolute_difference_in_changes_between_members_as_percent_of_their_mean_size": 8.3}, "HSE06 against r²SCAN": {"on_each_member's_sign": {"agree": 1, "disagree": 0, "too_close_to_tell": 1}, "on_each_pair's_order": {"agree": 1, "disagree": 0}, "mean_difference": -3.5, "mean_absolute_difference_as_percent_of_the_mean_size": 18.4, "mean_absolute_difference_in_changes_between_members_as_percent_of_their_mean_size": 2.8}}}]}